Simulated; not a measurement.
{"formula": "CsMnBr3", "space_group": "P6_3/mmc", "property": "relaxed structure and ground state", "method": {"name": "optB88-vdW", "program": "VASP 6.6.1", "in_general": "The crystal is relaxed with density functional theory in VASP, a plane-wave PAW code, using optB88-vdW, a nonlocal van der Waals functional, with spin. DFT starts from a learned potential's guess (PET-MAD or PET-OMat) where that lies near the starting structure, and from the starting structure too where the guess goes far. A few collinear magnetic orders are tried wherever a moment survives, and the relaxation keeps the starting symmetry unless such an order lowers it. All this is at 0 K, for perfectly ordered crystals, without zero-point energy, spin–orbit coupling or a Hubbard U. VASP gives the energies, forces and stresses, and our own optimiser moves the atoms and the cell, with the stress corrected for the finite cutoff.", "caveats": ["This functional's exchange is a GGA's, which makes a magnetic insulator's gap far too narrow, or closes it. In our test rev-vdW-DF2 gave NiCl₂ 1.0 eV, where HSE06 gave 4.2."]}, "notes": ["This functional's exchange is a GGA's, which makes a magnetic insulator's gap far too narrow, or closes it. In our test rev-vdW-DF2 gave NiCl₂ 1.0 eV, where HSE06 gave 4.2."], "caution": "Some of these results are doubtful; see the notes after them.", "values": {"volume_Å3_per_atom": 31.87, "density_g_per_cm3": 4.46, "formation_energy_eV_per_atom": -1.334, "band_gap_eV": 2.0, "least_direct_gap_eV": 2.0, "magnetic_order": "antiferromagnetic", "net_spin_moment_μB_per_formula_unit": 0.0, "largest_atomic_spin_moment_μB": 4.35}, "structure": {"cell": {"a": 7.588, "c": 6.39}, "sites": [["Cs", "2c", "1/3", "2/3", 0.25], ["Mn", "2a", 0, 0, 0], ["Br", "6h", 0.8359, 0.6718, 0.25]], "relaxed_in": "optB88-vdW", "starting_structure": "a measured one from the Crystallography Open Database", "before_relaxation": {"space_group": "P6_3/mmc", "cell": {"a": 7.618, "c": 6.519}, "sites": [["Cs", "2c", "1/3", "2/3", 0.25], ["Mn", "2a", 0, 0, 0], ["Br", "6h", 0.847, 0.694, 0.25]]}}, "measured": ["Measured at an unlisted temperature: a = 7.618 Å and c = 6.519 Å (Seifert and Dau, Zeitschrift für anorganische und allgemeine Chemie 391, 302, 1972; COD 1532232). The relaxed volume is 2.8% smaller. In the measured cell, the relaxed fractional coordinates put every atom within 0.15 Å of its measured place."], "notes_on_the_results": {"notes": ["Relaxed CsMnBr₃: space group P6_3/mmc, 10 atoms in the primitive cell, 31.87 Å³ per atom, 4.46 g/cm³", "Neighbours: Cs has 12 Br (6 at 3.79 and 6 at 3.89 Å) [CsBr₁₂ anticuboctahedron]. Mn has 6 Br at 2.68 Å [MnBr₆ octahedron]. Br has 2 Mn at 2.68 Å (73° apart) and 4 Cs (2 at 3.79 and 2 at 3.89 Å). The shortest Mn–Mn distance is 3.20 Å.", "Formation energy: −1.334 eV per atom, from bcc Cs (space group Im-3m), antiferromagnetic γ-Mn (space group I4/mmm, not its usual form) and solid Br₂ (space group Cmce).", "Magnetism: antiferromagnetic, with no net moment. Spins are opposed in all of the Mn–Mn pairs at 3.20 Å. The spins form alternating (001) layers, 3.2 Å apart. The moments within atomic spheres, whose radii are about 0.4 of each atom's shortest bond and so grow with it, are Mn ±4.35 μB.", "This is the lowest state found from six collinear starts. On the structure relaxed from parallel spins, rougher runs with fewer k-points give the states these energies in meV per Mn, by the share of Mn–Mn pairs that are opposed: all at 3.23 Å and 2/3 at 7.59 Å, −57; this order (all at 3.23 Å and none at 7.59 Å), −56; half at 3.23 Å and 2/3 at 7.59 Å, −32; half at 3.23 Å and none at 7.59 Å, −30; parallel, 0. With each relaxed and with the full k-points, this state lies 59 meV per Mn below parallel spins. The order that is lowest in the list has no final run to set against this one, so the pattern of the opposed spins is in doubt. The list leaves out further states, from −3.8 up.", "Band gap (optB88-vdW): 2.00 eV, direct, at A. The valence bands are as high at a point near k = (0.17, 0, 0.33), to within 0.01 eV. Here k is in the reciprocal axes of the conventional cell."], "on_the_method": {"caveats": ["The order that is lowest in the list has no final run to set against this one, so the pattern of the opposed spins is in doubt."]}}, "run_times": {"this_calculation": ["VASP, optB88-vdW single point, 8 runs (10 atoms, spin-polarised): from 49 s (3×3×3 k-mesh, light settings) to 1.9 min (80 k-points) on 16 vCPUs, summing to 9.4 min.", "VASP, optB88-vdW single point, 4 runs (20 atoms, spin-polarised, light settings): from 86 s (24 k-points) to 3.4 min (32 k-points) on 32 vCPUs, summing to 9.0 min.", "The learned potential PET-OMat, finite-difference Hessian to precondition DFT's relaxation, 2 runs (10 atoms): 8 to 9 s each on 4 vCPUs (Intel Xeon).", "VASP, optB88-vdW relaxation, 2 runs (10 atoms, 3×3×3 k-mesh, spin-polarised): 3.4 min (5 steps) and 3.5 min (3 steps) on 16 vCPUs.", "VASP, optB88-vdW single point with band energies (10 atoms, 80 k-points, bands at 107 k-points, spin-polarised): 7.5 min on 16 vCPUs (AMD EPYC).", "Together these used 11 vCPU-hours."]}}